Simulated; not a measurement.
{"formula": "Mg2Hf", "space_group": "I4/mmm", "property": "orbital make-up of the electronic states", "method": {"name": "r²SCAN, with Löwdin's projections of the states", "program": "our DFT code", "known_error": "In our tests on 61 crystals, our DFT code and VASP agreed within 0.05 eV on a centre and 1 point on a share nine times in ten, but another choice of orbitals often changes a share by 10 to 60% of itself, and typically moves a centre by 0.1 eV, or by 0.3 for an early metal's d and 0.7 for a metal's p."}, "notes": ["Our DFT code projects the states on free atoms' orbitals, made orthogonal by Löwdin's method, and our own script averages over energy, so counts and shares are approximate.", "The values leave out spin–orbit coupling.", "The remaining notes are on the crystal's structure and ground state.", "r²SCAN can give a metal moments that are too large, or that the real one lacks, and can choose the wrong order."], "caution": "Some of these results are doubtful; see the notes after them.", "values": {"filled_shells": null, "shares_at_the_fermi_level_percent": null}, "structure": {"cell": {"a": 3.14, "c": 13.217}, "sites": [["Mg", "4e", 0, 0, 0.3335], ["Hf", "2a", 0, 0, 0]], "relaxed_in": "r²SCAN", "starting_structure": "a calculated one from the Alexandria database"}, "ground_state": {"method": "r²SCAN", "program": "our DFT code", "energy_above_hull_meV_per_atom": 82, "magnetic_order": "antiferromagnetic", "kind_of_order_is_decided_in_this_method": false}, "notes_on_the_results": {"notes": ["A run for this analysis departs from the ground state's: a moment differs by 0.37 μB. So one of the two isn't converged, or they are in different states. For that reason its figures, which follow, don't count as the crystal's values. Filled states per atom, of the shells that this analysis covers, with their centre, and in brackets their mean energies around the 10% and the 90% mark: Hf 5d, 3.6 electrons at −1.17 eV (−2.95 to −0.20). Energies are from the Fermi level, and states are counted down to −17 eV. A shell may have gaps between its marks, and a little weight in a distant band can pull either one far out.", "A run for this analysis departs from the ground state's: a moment differs by 0.37 μB. So one of the two isn't converged, or they are in different states. For that reason its figures, which follow, don't count as the crystal's values. States at the Fermi level, per eV and per atom of each element: Hf 5d 0.953. So the states there are 74% Hf 5d and 26% in other orbitals. All the states, of both spins, per eV and atom: 0.430 at the Fermi level. Below it they average 0.833 over 0.3 eV and 0.773 over 1.5 eV, and above it 0.558 and 0.495. Averaged over about 0.1 eV, the curve that gives those means has 0.708 at its own Fermi level, so the figures at the Fermi level depend much on how the states are smeared and sampled. Within 1.5 eV of the Fermi level, and averaged over about 0.1 eV, that density is highest (1.00) at −0.70 eV, and stays above half of that from −1.23 to +0.23 eV. It is lowest (0.39) at +0.65 eV.", "The remaining notes are on the crystal's structure and ground state.", "The magnetic order is undecided, since the lowest states are too close to rank with confidence.", "In its magnetic order, a distortion strains the crystal by up to 0.6% and shifts atoms by up to 0.02 Å, which is averaged out in the structure that is given."]}, "run_times": {"this_property": ["Our DFT code, r²SCAN single point with density of states, 4 runs (12 atoms, 2,646-point k-mesh for the density of states, spin-polarised): from 2.4 min (432 k-points) to 5.7 min (1,445 k-points) on 16 vCPUs (AMD EPYC), summing to 15 min."]}}